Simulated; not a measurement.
{"formula": "C8H8ClCuN2", "space_group": "P-1", "property": "Bader charges", "method": {"name": "r²SCAN+rVV10, with Bader's analysis of the density", "program": "our DFT code", "known_error": "In our tests on over 100 crystals, our DFT code's and VASP's mean charges of an element differed by 0.01 e in the median, and by about 0.3 e at most, in perchlorates, where our DFT code's match a calculation with all the electrons."}, "notes": ["Sites are numbered by element in the order of the structure's list, and are given only where an element's atoms differ by 0.05 e or more.", "A Bader charge is not an oxidation state: in a salt it's usually smaller, and in an alloy it also counts how the atoms share the space.", "Our own script averages the atoms' charges, and gives any maximum of the density on a bond between two like atoms of a non-metal or metalloid to those atoms.", "The remaining notes are on the crystal's structure and ground state.", "r²SCAN binds monovalent Cu in halides too weakly against divalent Cu and the metal, by 0.3 to 0.5 eV for each Cu atom in our tests against measurement. So it makes the real CuCl, CuBr and CuI unstable, and halides with less Cu too stable.", "r²SCAN+rVV10 puts Cu's and Ag's filled d levels too high, so such a compound's gap is typically 0.6 to 1.1 eV too narrow, and can close."], "values": {"mean_charges_e": {"N": -1.33, "H": 0.12, "Cu": 0.58, "C": 0.23, "Cl": -0.66}, "charges_of_unlike_sites_e": {"N1": -1.3, "N2": -1.36, "H1": 0.07, "H2": 0.05, "H3": 0.05, "H4": 0.51, "H5": 0.05, "H6": 0.06, "H7": 0.08, "H8": 0.05, "Cu1": 0.63, "Cu2": 0.53, "C1": 0.0, "C2": 1.11, "C3": 0.4, "C4": 0.39, "C5": -0.01, "C6": 0.0, "C7": -0.03, "C8": -0.04}, "mean_basin_volumes_Å3": {"N": 13.2, "H": 6.2, "Cu": 21.0, "C": 9.8, "Cl": 32.5}}, "structure": {"cell": {"a": 6.979, "b": 7.355, "c": 9.464, "alpha": 113.62, "beta": 97.05, "gamma": 102.53}, "sites": [["N", "2i", 0.1234, 0.2431, 0.9916], ["N", "2i", 0.2061, 0.4817, 0.9058], ["H", "2i", 0.0664, 0.0543, 0.6374], ["H", "2i", 0.0832, 0.7751, 0.3528], ["H", "2i", 0.1517, 0.9703, 0.287], ["H", "2i", 0.2067, 0.5516, 0.8314], ["H", "2i", 0.291, 0.3476, 0.315], ["H", "2i", 0.3857, 0.0358, 0.6039], ["H", "2i", 0.4809, 0.8868, 0.1174], ["H", "2i", 0.479, 0.2997, 0.5055], ["Cu", "1a", 0, 0, 0], ["Cu", "1g", 0, 0.5, 0.5], ["C", "2i", 0.0254, 0.8592, 0.2932], ["C", "2i", 0.0982, 0.286, 0.8676], ["C", "2i", 0.256, 0.4213, 0.1163], ["C", "2i", 0.3091, 0.5735, 0.0623], ["C", "2i", 0.3329, 0.4638, 0.2725], ["C", "2i", 0.4395, 0.7703, 0.1598], ["C", "2i", 0.4626, 0.6609, 0.3711], ["C", "2i", 0.4852, 0.1889, 0.6843], ["Cl", "2i", 0.1965, 0.7426, 0.7069]], "relaxed_in": "r²SCAN+rVV10", "starting_structure": "a measured one from the Crystallography Open Database"}, "ground_state": {"method": "r²SCAN+rVV10", "program": "our DFT code", "energy_above_hull_meV_per_atom": 170, "magnetic_order": "none"}, "notes_on_the_results": {"notes": ["The remaining notes are on the crystal's structure and ground state.", "Its volume ends 7% smaller than in the measured structure from which it began. The calculation leaves out thermal and zero-point expansion."]}, "run_times": {"this_property": ["Our DFT code, r²SCAN+rVV10 single point with Bader charges (40 atoms, 100 k-points): 31 s on 16 vCPUs (AMD EPYC)."]}}